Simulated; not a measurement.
{"formula": "CaY2Ge4O12", "space_group": "Cmme", "property": "lattice thermal conductivity", "of": {"temperature_K": 600}, "method": {"name": "the phonons' Boltzmann equation with three-phonon, four-phonon and isotope scattering, and wave-like tunnelling between branches, on forces from r²SCAN", "program": "The DFT code, phono3py 4.13 and FourPhonon 1.3, with our own scripts for the force constants", "known_error": "In our test of r²SCAN near 300 K on 7 crystals with such strongly damped phonons, it was typically a factor of 1.4 from the measured value, and mostly too low."}, "notes": ["The crystal is taken as perfectly ordered, and any mixing of its elements on one kind of site, as in a solid solution, would usually lower the conductivity, and greatly if their masses differ widely.", "The conductivity is a mean over directions, for the perfect lattice as it is at 0 K, whether or not that survives to this temperature.", "The force constants were fitted to the forces in 38 randomly displaced supercells, with Born charges found by perturbation theory with r²SCAN.", "The strongest bonds set the cubic forces' share, which says little of a loosely held atom.", "The carriers' medians are weighted by the heat that each mode carries, and that of the free path needn't be the product of the other two. These medians follow whichever modes still carry the heat, so more scattering can raise them.", "Branches are counted from the lowest at each wavevector.", "The phonons' mesh has 126 wavevectors, and a listed mode's share of the heat is that of all its equivalent wavevectors together. The modes nearest Γ also stand for the longer waves that the mesh misses, so their shares, and those of the lowest frequencies, depend on the mesh.", "Tunnelling between branches is in the conductivity, and is left out of the shares of the heat and of the medians.", "An element's sites are numbered in the order in which the structure lists them.", "Wavevectors q are in the reciprocal axes of the conventional cell.", "The remaining notes are on the crystal's structure and ground state.", "The gap in r²SCAN is typically 20 to 30% too narrow, by our tests."], "caution": "Some of these results are doubtful; see the notes after them.", "values": {"conductivity_W_per_m_K": 1.9, "conductivity_by_axis_W_per_m_K": {"a": 2.0, "b": 1.8, "c": 2.1}, "isotopically_pure_conductivity_W_per_m_K": 2.0, "conductivity_in_100_nm_grains_W_per_m_K": 1.7, "conductivity_by_axis_within_one_100_nm_grain_W_per_m_K": {"a": 1.7, "b": 1.5, "c": 2.0}, "frequency_below_which_heat_is_carried_in_100_nm_grains_cm-1": {"50%": 66, "90%": 331}, "percent_of_heat_by_the_lowest_three_branches_in_100_nm_grains": 52, "lattice_thermal_diffusivity_mm2_per_s": 0.69, "isochoric_heat_capacity_MJ_per_m3_K": 2.82, "heat_carriers": {"median_free_path_nm": 11, "median_speed_km_per_s": 3.0, "median_lifetime_ps": 3.5, "percent_of_heat_capacity_that_carries_half_the_heat": 0.44}, "frequency_below_which_heat_is_carried_cm-1": {"50%": 57, "90%": 288}, "percent_of_heat_by_frequency_cm-1": {"0 to 50": 37, "50 to 100": 32, "100 to 150": 9, "150 to 200": 5, "200 to 250": 5, "250 to 300": 3, "300 to 350": 2, "350 to 400": 1, "400 to 450": 1, "450 to 500": 2, "over 500": 3}, "percent_of_heat_by_branch": {"1": 26, "2": 18, "3": 17, "4": 3, "5": 2, "6": 1, "7 to 114": 33}, "modes_that_carry_the_most_heat": [{"branch": 1, "at": "q = (1/3, 0, 0)", "equivalent_wavevectors": 2, "frequency_cm-1": 24, "speed_km_per_s": 3.0, "lifetime_ps": 40, "percent_of_heat": 6.8}, {"branch": 1, "at": "q = (0, 1/3, 0)", "equivalent_wavevectors": 2, "frequency_cm-1": 24, "speed_km_per_s": 3.0, "lifetime_ps": 36, "percent_of_heat": 6.0}, {"branch": 3, "at": "q = (1/3, 0, 0)", "equivalent_wavevectors": 2, "frequency_cm-1": 53, "speed_km_per_s": 6.2, "lifetime_ps": 6.9, "percent_of_heat": 5.1}, {"branch": 3, "at": "q = (0, 1/3, 0)", "equivalent_wavevectors": 2, "frequency_cm-1": 51, "speed_km_per_s": 6.1, "lifetime_ps": 6.3, "percent_of_heat": 4.3}, {"branch": 3, "at": "q = (0, 0, 1/7)", "equivalent_wavevectors": 2, "frequency_cm-1": 60, "speed_km_per_s": 5.8, "lifetime_ps": 3.9, "percent_of_heat": 3.1}, {"branch": 2, "at": "q = (1/3, 0, 0)", "equivalent_wavevectors": 2, "frequency_cm-1": 31, "speed_km_per_s": 3.8, "lifetime_ps": 10, "percent_of_heat": 2.9}, {"branch": 2, "at": "q = (0, 0, 1/7)", "equivalent_wavevectors": 2, "frequency_cm-1": 37, "speed_km_per_s": 3.8, "lifetime_ps": 7.8, "percent_of_heat": 2.7}, {"branch": 2, "at": "q = (1/3, 1/3, 1/7)", "equivalent_wavevectors": 8, "frequency_cm-1": 54, "speed_km_per_s": 3.3, "lifetime_ps": 3.4, "percent_of_heat": 2.4}], "heat_capacity_weighted_anharmonic_linewidth_percent_of_frequency": 5.0, "cubic_forces_at_classical_thermal_displacements_percent_of_harmonic": 21, "four_phonon_percent_of_heat_carrying_phonons_scattering": 11, "tunnelling_percent_of_conductivity": 40}, "structure": {"cell": {"a": 14.159, "b": 14.182, "c": 5.071}, "sites": [["Ca", "4c", 0, 0, 0], ["Y", "4a", 0.25, 0, 0], ["Y", "4e", 0.25, 0.25, 0], ["Ge", "16o", 0.1141, 0.1356, 0.4959], ["O", "8m", 0, 0.1304, 0.6478], ["O", "8n", 0.126, 0.25, 0.336], ["O", "16o", 0.1224, 0.0546, 0.2465], ["O", "16o", 0.1927, 0.1347, 0.7572]], "relaxed_in": "r²SCAN", "starting_structure": "a calculated one from the Materials Project"}, "ground_state": {"method": "r²SCAN", "program": "dft", "energy_above_hull_meV_per_atom": 14, "magnetic_order": "none"}, "notes_on_the_results": {"notes": ["The conductivity would be 8% higher without four-phonon scattering, and unchanged in the relaxation-time approximation.", "Our own correction for the longest sound waves, which phono3py's mesh samples poorly, gives 12% of the conductivity.", "The grains' walls are taken to scatter every phonon. The conductivity in grains includes 0.78 W/(m K) of tunnelling, which was calculated again with the walls' scattering added to the modes' widths. The values by axis within one grain include tunnelling.", "Tunnelling isn't calculated again for the mean values without four-phonon scattering and with one isotope of each element, but is held at 0.78 W/(m K).", "By the fitted force constants, the lowest optical mode at Γ is 65 cm⁻¹, with 58% of its kinetic energy on Y (54% on Y2), 19% on Ca and 15% on O; and the lowest mode of the waves that double the cell, at q = (0, 0, 1/2), is 44 cm⁻¹, with 41% of its kinetic energy on Y (41% on Y2), 27% on Ge, 17% on Ca and 15% on O. A mode can be low because its atoms are heavy, so these shares needn't show which atom is held most loosely.", "At 600 K its phonons are strongly damped. Heat then also shifts their frequencies, which is left out, and can change the value by a third or more.", "A separate calculation of its harmonic spectrum, by frozen waves, found no imaginary mode at its own wavevectors."]}, "run_times": {"this_property": ["Drawing of randomly displaced supercells: 3 s on 4 vCPUs (AMD EPYC).", "r²SCAN single point, 42 runs: from 11 s (190 atoms, 1 k-point) to 43 s (190 atoms, 4 k-points) on 16 vCPUs (AMD EPYC), summing to 17 min.", "r²SCAN DFPT permittivity and Born charges with their ground state (38 atoms, 24 k-points, further k-points of its own for the field's response): 33 s on 16 vCPUs (AMD EPYC).", "phono3py and FourPhonon, phonon Boltzmann transport with three-phonon scattering and randomly sampled four-phonon processes, after a fit of force constants to given forces (38 atoms, 126 three-phonon q-points): 7.6 min on 16 vCPUs (Intel Xeon).", "Together these used 6.6 vCPU-hours."]}}